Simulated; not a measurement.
{"formula": "Ac2MgFeO6", "space_group": "C2/m", "property": "relaxed structure and formation energy", "method": {"name": "r²SCAN+U (U = 2.5 eV on Fe)", "program": "dft", "known_error": "On oxides and halides with a U in our tests, it missed measured formation enthalpies by 0.03 eV per atom and volumes by 1% on average."}, "notes": ["A learned potential took the relaxation's first steps, and DFT finished it. No distortion of lower symmetry was looked for, except any that an order of spins or orbitals brings, so the crystal may be unstable against one.", "The values with spin–orbit coupling rest on a further run, with no atom moved and the spins started along c. All the others leave it out.", "The hull is built from a list of measured and predicted phases of these elements, in the same method. Most of those were relaxed by a learned potential and then loosely by DFT, which in a few left the potential's cell as it was.", "The energies of the metals with a U, and of O₂, F₂ and Cl₂, each have a shift that is fitted to measured formation enthalpies.", "A label such as O1 counts that element's sites, in the structure's order.", "The formation energy is relative to hcp Mg, Fe's fitted energy, fcc Ac and O₂'s fitted energy.", "Our list of phases has no other structure of this formula, so none was compared.", "Actinium has no stable isotope, so this crystal is radioactive.", "In our tests on oxides, the gap in r²SCAN with a U missed measured ones by 0.5 eV on average, and was about as often too wide as too narrow.", "r²SCAN+U can choose the wrong magnetic order, or give one to a crystal that really has none."], "caution": "Some of these results are doubtful; see the notes after them.", "values": {"formation_energy_eV_per_atom": -2.994, "energy_above_hull_meV_per_atom": 0, "band_gap_eV": 0.36, "gap_is_direct": false, "least_direct_gap_eV": 0.58, "density_g_per_cm3": 8.39, "volume_Å3_per_atom": 12.47, "magnetic_order": "ferromagnetic", "kind_of_order_is_decided_in_this_method": false, "net_moment_μB_per_formula_unit": 4.0, "formation_energy_with_spin_orbit_eV_per_atom": -2.989, "band_gap_with_spin_orbit_eV": 0.36, "dimensions_of_bonding": 3, "is_polar": false, "nearest_neighbours_Å": {"Fe–O": 1.87, "Mg–O": 2.02, "Ac–O": 2.54}, "neighbours": {"Mg": "6 O (2 at 2.02 and 4 at 2.06 Å) [MgO₆ octahedron]", "Fe": "6 O (4 at 1.87 and 2 at 2.08 Å) [FeO₆ octahedron, uneven bonds]", "Ac": "12 O at 2.54 to 3.02 Å [AcO₁₂ cuboctahedron]", "O1": "1 Mg at 2.02 Å, 1 Fe at 2.08 Å and 4 Ac (1 at 2.54, 2 at 2.77 and 1 at 3.02 Å)", "O2": "1 Fe at 1.87 Å, 1 Mg at 2.06 Å and 4 Ac (2 at 2.69, 1 at 2.94 and 1 at 2.99 Å)"}, "shortest_distances_of_other_pairs_Å": {"Fe–Ac": 3.42, "Mg–Ac": 3.42, "Ac–Ac": 3.91, "Mg–Fe": 3.91}, "lowest_mixture_of_other_formulas": [{"formula": "AcFeO3", "space_group": "R-3c", "share_of_atoms": 0.5, "formation_energy_eV_per_atom": -2.849, "structure_is_by_analogy": true}, {"formula": "Ac2O2(O2)", "space_group": "C2/m", "share_of_atoms": 0.3, "formation_energy_eV_per_atom": -3.186, "structure_is_by_analogy": true}, {"formula": "MgO", "space_group": "Fm-3m", "share_of_atoms": 0.2, "formation_energy_eV_per_atom": -3.047, "structure_is_from": "the Materials Project"}], "energy_above_that_mixture_meV_per_atom": -4}, "structure": {"cell": {"a": 9.8, "b": 5.512, "c": 5.56, "beta": 123.83}, "sites": [["Mg", "2a", 0, 0, 0], ["Fe", "2d", 0, 0.5, 0.5], ["Ac", "4i", 0.249, 0, 0.7484], ["O", "4i", 0.2464, 0, 0.2026], ["O", "8j", 0.0225, 0.2607, 0.2853]], "relaxed_in": "r²SCAN+U (U = 2.5 eV on Fe)", "before_relaxation": {"source": "a calculated one from the Alexandria database", "space_group": "C2/m", "cell": {"a": 9.659, "b": 5.62, "c": 5.66, "beta": 125.81}, "sites": [["Mg", "2a", 0, 0, 0], ["Fe", "2d", 0, 0.5, 0.5], ["Ac", "4i", 0.2497, 0, 0.7478], ["O", "4i", 0.2611, 0, 0.218], ["O", "8j", 0.0226, 0.2569, 0.2808]]}}, "notes_on_the_results": {"notes": ["Through its 6 O, Mg shares faces with 8 Ac, and corners with 6 Fe. Through its 6 O, Fe shares faces with 8 Ac, and corners with 6 Mg. Through its 12 O, Ac shares faces with 4 Mg, 4 Fe and 6 Ac, and corners with 12 Ac.", "The magnetic order is undecided, since the lowest states are too close to rank with confidence.", "Occupations of the d shells' natural orbitals, out of 1 for each spin, with U = 2.5 eV on Fe: Fe, majority 1.00 × 3, 0.99, 0.70 and minority 0.38, 0.31, 0.16, 0.14 × 2.", "The electrons with a U may settle in several states, and this is the lowest that a search found in this cell.", "The band gap is indirect, from Γ to a point near k = (0.99, 0.49, −0.5). Both edges of the gap belong to the majority spin. The least direct gap within one spin lies at a point near k = (1, 0.47, −0.5). Here k is in the reciprocal axes of the conventional cell."]}, "run_times": {"relaxation_and_ground_state": ["The learned potential PET-OMat, first guess at the structure, which DFT may not use (10 atoms): 9 s on 4 vCPUs (AMD EPYC).", "r²SCAN+U single point, 29 runs: from 8 s (10 atoms, 48 k-points, spin-polarised, light settings) to 71 s (20 atoms, 24 k-points, spin-polarised, light settings) on 4 vCPUs, summing to 14 min.", "r²SCAN+U single point, 9 runs (spin-polarised): from 15 s (20 atoms, 81 k-points, light settings) to 51 s (20 atoms, 64 k-points, light settings) on 16 vCPUs, summing to 4.6 min.", "r²SCAN+U search for the lowest filling of the orbitals, 3 runs (10 atoms, spin-polarised, light settings): from 8 s (16 k-points) to 5.7 min (3×3×3 k-mesh) on 4 vCPUs, summing to 6.1 min.", "r²SCAN+U relaxation, 8 runs (spin-polarised): from 56 s (10 atoms, 300 k-points, 2 steps) to 10 min (10 atoms, 300 k-points, 26 steps) on 16 vCPUs, summing to 21 min.", "r²SCAN+U relaxation, unconverged (20 atoms, 36 k-points, spin-polarised, 30 steps): 10 min on 16 vCPUs (AMD EPYC).", "r²SCAN+U single point with band energies, 3 runs (10 atoms, 300 k-points, spin-polarised): from 20 s (bands at 35 k-points) to 73 s (bands at 283 k-points) on 16 vCPUs, summing to 2.2 min.", "r²SCAN+U single point with band energies (10 atoms, 120 k-points, bands at 18 k-points, spin-polarised): 31 s on 4 vCPUs (AMD EPYC).", "r²SCAN+U+SOC single point with band energies (10 atoms, 120 k-points, bands at 18 k-points): 63 s on 16 vCPUs (Intel Xeon).", "Together these used 12 vCPU-hours."]}}